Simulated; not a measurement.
{"formula": "ErAcO3", "space_group": "Pnma", "property": "band gap", "method": {"name": "HSE06, without phonons or spin–orbit coupling, but for the values that name the coupling", "program": "our DFT code"}, "notes": ["HSE06's band edges were sought on its k-mesh, at points where the ground state's bands lie at or near their edges, and where its own levels pointed to a narrower gap. So a place that symmetry doesn't fix is usually taken from those bands, and is only rough.", "Real 4f levels can lie within the gap, and absorb light below it.", "Coordinates of k are in the reciprocal axes of the conventional cell.", "The remaining notes are on the crystal's structure and ground state.", "Er is calculated as trivalent, with its 4f electrons held in the core, so their moment and levels are left out. Its PAW file is pslibrary's, regenerated with an added f projector that was set by agreement with VASP.", "The ground state's values with spin–orbit coupling are our DFT code's without it, plus the changes that VASP finds in r²SCAN, since our DFT code can't add it with our PAW files that hold 4f electrons in the core."], "structure": {"cell": {"a": 6.121, "b": 8.536, "c": 5.976}, "sites": [["Er", "4a", 0, 0, 0], ["Ac", "4c", 0.0456, 0.25, 0.4875], ["O", "4c", 0.4579, 0.25, 0.6077], ["O", "8d", 0.2015, 0.5578, 0.7007]], "relaxed_in": "r²SCAN", "starting_structure": "a calculated one from the Open Quantum Materials Database"}, "values": {"band_gap_eV": 5.87, "gap_type": "indirect", "valence_top_at": "near k = (0.12, 0.04, 0.32)", "conduction_bottom_at": "Γ", "least_direct_gap_eV": 5.95, "least_direct_gap_at": "Γ", "band_gap_with_spin_orbit_eV": 5.82, "least_direct_gap_with_spin_orbit_eV": 5.9}, "ground_state": {"method": "r²SCAN", "program": "our DFT code", "energy_above_hull_meV_per_atom": 0, "band_gap_eV": 5.07, "band_gap_with_spin_orbit_eV": 5.02, "magnetic_order_without_4f_moments": "none"}, "notes_on_the_results": {"notes": ["The gap with spin–orbit coupling is HSE06's, less the 0.05 eV that the coupling takes from the gap in VASP's r²SCAN on this structure. That is only an estimate. The least direct gap with it is estimated in the same way. The coupling can't be added in our DFT code, since our PAW files with 4f electrons in the core are only scalar-relativistic."], "on_the_method": {"known_error": "In our tests on crystals other than halides to which it gave 4 to 6 eV, HSE06 missed 14 measured band gaps by 0.4 eV on average, nearly always too narrow, and 28 edges of absorption by as much, either way."}}, "run_times": {"this_property": ["Our DFT code, HSE06 single point with band energies (20 atoms, 24 k-points, bands at 6 k-points): 9.2 min on 32 vCPUs (Intel Xeon)."]}}